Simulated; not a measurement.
{"film": "amorphous In–Zn oxide (In:Zn = 1:5)", "defect": "one H in an oxygen vacancy", "method": "Plane-wave PAW DFT in VASP 6.6.1, with the potentials In_d, Ga_d_GW, Zn, O and H, at 450 eV, in a periodic amorphous cell of about 72 metal atoms, made self-consistent at the one k-point (¼, ¼, ¼). Each run begins with a rough one in PBEsol, which in a charged cell gives a BRMIX warning, as it starts from neutral atoms. Every run is a single point at a structure that r²SCAN relaxed in our DFT code, in a cell that a learned potential had quenched. A defect's structure is a minimum from a search about one site. It needn't be the lowest there, nor its charge the stable one. The cell has one defect for about 100 O, and a uniform background cancels any charge. Its O are matched to the perfect film's by the least movement, which also names any vacant site, and a distance from the defect is from the nearest of that site and its H. r²SCAN and LAK are meta-GGAs, and HSE06 is a screened hybrid. A quadrupole coupling, as NMR sees it, is C_Q = eQV_zz/h, where V_zz is the largest principal value in size of the electric field gradient at the nucleus, with the atoms at rest and no spin. η is that tensor's asymmetry, from 0 to 1, and near 1 the sign of C_Q means little. Q is 2.85783 for ²H, −25.58 for ¹⁷O, 772 for ¹¹⁵In, 107 for ⁷¹Ga and 122 for ⁶⁷Zn, in mb (Pyykkö, Mol. Phys. 116, 1328, 2018), the last good to 8%. The cores are frozen, so their polarisation is left out. The atoms described are any H, any hydroxyl's O, the nearest metal to any H on metal and, where electrons are trapped, the nearby metal or pair of metals whose spheres gain most s electrons in r²SCAN. Beside an H, those must also match the metals that hold the electrons in our DFT code. If that leaves no O or no metal, the most changed one is added, which is that within 4 Å whose 1s level the defect moves most, up or down. In, Ga and Zn count as bonded to O within 2.65, 2.35 and 2.5 Å, and to H within 2.45, 2.2 and 2.25, and H to O within 1.3.", "film's_making": "The film is modelled by 6 cubic, periodic and stoichiometric cells of 150 atoms, with no surface and no hydrogen of their own. A learned potential cooled each from a melt, at 30 K/ps from 1,900 to 700 K, at no pressure. Most compositions were cooled more slowly, but those like this one then tend to crystallise. 2 more of this film's cells were dropped for beginning to crystallise. r²SCAN relaxed the cells to zero pressure, though a cube keeps a shear stress of about 1 GPa, and aged them: it put a vacancy (neutral, and +2) or a proton at each O, or a hydride beside each metal atom, relaxed, undid that and relaxed again, and kept any form that was over 0.04 eV lower with no O–O or metal–metal bond. A wider search can still find lower ones. A sputtered or ALD film isn't made so, and its structure may differ.", "known_errors": "Against PySCF's r²SCAN with all electrons in 11 small molecules, the gradients at In, Ga and Zn were on average 10 to 12% too small with the usual potentials, and 2 to 4% with semicore ones, which free the next s and p shells. With either they were about 4% too small at O, and 3% too large at H. In four cells of amorphous InGaZnO₄, semicore potentials raised In's by 10%, Ga's by 9% and Zn's by 4%. No value here is corrected for that. In five defects' cells with the usual potentials, a cutoff of 600 eV or four k-points moved an element's in r²SCAN by under 1% on average. No larger cell was tried, and no second code has repeated a film.", "lab_check": "Against seven measured couplings of Zn, Ga and O in crystalline oxides and hydroxides, r²SCAN's median miss was 20%, which misses our bar of 15%, LAK's 20% and HSE06's 18%. r²SCAN's were 20 to 26% too small at three Ga, 43% at the one Zn, and up to 17% too large at three O. With semicore potentials, which we tried afterwards, its median miss was 18%. We found none at In or H, or in a film.", "series": "Quadrupole couplings: single H atoms in oxygen vacancies in amorphous In–Zn oxide (In:Zn = 1:5)", "cell": {"name": "cell 5, site 104", "atoms_with_no_defect": "In12 Zn60 O78", "side_Å": 12.18, "film's_density_g/cm³": 5.92}, "charge": "+1", "hydrogen_is": "H on metal", "metals_about_the_vacant_site_in_the_perfect_film": "In2Zn2", "atoms_within_4_Å_of_the_defect_or_described_below,_by_their_numbers_in_this_cell,_xyz_in_Å": "the vacant site: -0.19 -0.11 -0.14; H 149: 0.00 0.00 0.00; Zn 16: 0.62 -0.97 1.42; In 8: 0.60 1.94 -0.18; Zn 60: -0.37 0.17 -2.46; In 10: -2.54 0.31 0.03; O 114: -1.95 -0.69 -1.73; O 72: 1.03 1.74 1.86; O 92: -1.67 2.23 0.18; Zn 37: 2.54 -0.97 -0.74; In 0: -1.33 -2.65 -0.69; O 90: 1.63 -0.33 -2.34; O 134: 2.50 -0.84 1.22; O 80: -0.10 -2.80 1.00; O 118: -0.29 2.11 -2.27; O 117: -0.56 -0.89 2.94; O 85: -2.74 -1.84 0.60; Zn 55: -0.18 1.10 3.20; O 141: 2.57 2.10 -1.06; O 96: -3.11 0.52 2.06; O 110: 2.26 -3.00 -0.80; O 125: -0.67 -3.02 -2.64", "about_this_form": ["The perfect film here is a lower form of the cell, to which the search for this defect led."], "nuclei": [{"nucleus": "²H of atom 149", "is": "an H on metal", "neighbours_(and_how_many_O_each_metal_has)": "Zn at 1.82 Å (3 O), In at 2.04 Å (5 O); nearest O at 2.69 and 2.75 Å", "C_Q_MHz": {"r²SCAN": 0.027, "LAK": 0.028, "HSE06": 0.029}, "η": {"r²SCAN": 0.68, "LAK": 0.69, "HSE06": 0.64}}, {"nucleus": "¹⁷O of atom 114", "is": "the most changed O within 4 Å", "neighbours_(and_how_many_O_each_metal_has)": "Zn at 1.94 Å (4 O), Zn at 1.99 Å (4 O), In at 2.11 Å (5 O), In at 2.30 Å (5 O)", "from_the_defect_Å": 2.43, "in_the_perfect_film": "Zn at 1.90 Å (4 O), Zn at 1.99 Å (5 O), In at 2.16 Å (6 O), In at 2.29 Å (5 O)", "moved_from_there_Å": 0.19, "in_the_perfect_film_in_r²SCAN": {"C_Q_MHz": -1.59, "η": 0.65}, "C_Q_MHz": {"r²SCAN": -1.49, "LAK": -1.43, "HSE06": -1.5}, "η": {"r²SCAN": 0.62, "LAK": 0.54, "HSE06": 0.65}}, {"nucleus": "⁶⁷Zn of atom 16", "is": "the nearest metal to an H on metal", "neighbours": "O at 1.90, 1.93 and 2.01 Å; H at 1.82 Å; nearest metal Zn at 2.85 Å", "from_the_defect_Å": 1.82, "in_the_perfect_film": "O at 1.91, 1.94, 2.01 and 2.03 Å; nearest metal Zn at 2.84 Å", "moved_from_there_Å": 0.06, "in_the_perfect_film_in_r²SCAN": {"C_Q_MHz": -19.5, "η": 0.53}, "C_Q_MHz": {"r²SCAN": -25.9, "LAK": -26.1, "HSE06": -27.1}, "η": {"r²SCAN": 0.5, "LAK": 0.48, "HSE06": 0.47}}], "other_atoms_within_4_Å": {"columns": "the atom (and its neighbours), its distance from the defect in Å, C_Q in MHz in the perfect film in r²SCAN, the same here in r²SCAN, LAK and HSE06, and η here in r²SCAN", "rows": ["In 8 (5 O and 1 H, was 6 O) 2.04 114 -126 -126 -135 0.49", "Zn 60 (4 O, was 5 O) 2.34 13.2 15.9 16.2 16.2 0.27", "In 10 (5 O, was 6 O) 2.39 158 159 159 168 0.76", "O 72 (InZn2) 2.75 3.77 3.83 3.58 4.02 0.80", "O 92 (In3Zn) 2.78 1.93 -2.12 -2.01 -2.26 0.50", "Zn 37 (4 O) 2.81 -21.8 -19.1 -19.5 -20.1 0.31", "In 0 (5 O) 2.84 318 300 296 315 0.75", "O 90 (Zn4) 2.86 -2.41 -2.26 -2.16 -2.32 0.94", "O 134 (Zn4) 2.91 3.46 3.84 3.59 3.96 0.55", "O 80 (InZn3) 2.93 -2.15 -1.91 -1.90 -1.97 0.59", "O 118 (In2Zn2) 3.08 2.99 3.01 2.78 3.18 0.59", "O 117 (Zn4) 3.12 -2.85 -3.02 -2.90 -3.10 0.96", "O 85 (In2Zn2) 3.17 -2.59 -2.51 -2.33 -2.65 0.61", "Zn 55 (4 O) 3.39 19.5 19.8 20.2 20.1 0.45", "O 141 (InZn3) 3.49 2.95 3.16 3.01 3.29 0.50", "O 96 (In2Zn2) 3.71 -2.53 -2.77 -2.65 -2.84 0.45", "O 110 (Zn4) 3.84 2.02 2.14 1.99 2.23 0.83", "O 125 (InZn3) 3.86 2.99 3.05 2.98 3.13 0.90"]}, "run_times": ["r²SCAN ground state, with core levels and field gradients, in VASP, 2 runs (150 atoms): 371 to 480 s each on 16 vCPUs (Intel Xeon).", "LAK ground state, with core levels and field gradients, in VASP (150 atoms): 506 s on 16 vCPUs (AMD EPYC).", "HSE06 ground state, with core levels and field gradients, in VASP (150 atoms): 2,667 s on 16 vCPUs (AMD EPYC)."]}